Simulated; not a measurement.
{"formula": "BiCuSF2", "space_group": "Cmcm", "property": "refractive index and optical absorption", "method": {"name": "r²SCAN with spin–orbit coupling, by independent particles, with the shift that would give HSE06's gap without the coupling, and without excitons, local fields or phonons", "program": "dft", "known_error": "In our tests it missed 15 measured gaps of compounds of Tl, Pb or Bi by 0.4 eV on average, mostly too low, and eight refractive indices were 4% too high."}, "notes": ["Each transition is smeared by 0.1 eV, which limits how well an onset is placed.", "The remaining notes are on the crystal's structure and ground state.", "r²SCAN puts Cu's and Ag's filled d levels too high, so such a compound's gap is typically 1 to 2 eV too narrow, and can close.", "With spin–orbit coupling a gap in r²SCAN is usually too narrow, so it needn't be nearer the real one than the gap without."], "values": {"refractive_index_at_long_wavelengths": 2.36, "electronic_permittivity": 5.56, "refractive_index_at_589_nm": 2.55, "refractive_index_at_589_nm_by_polarisation": {"along a": 2.61, "along b": 2.73, "along c": 2.31}, "birefringence_at_long_wavelengths": 0.283, "birefringence_at_589_nm": 0.422, "abbe_number": null, "onset_of_direct_absorption_at_1_per_μm_eV": 2.76, "onset_above_band_gap_eV": 0.26, "onset_of_direct_absorption_at_10_per_μm_eV": 3.13, "direct_absorption_at_589_nm_per_μm": 0, "efficiency_of_an_ideal_solar_cell_0.5_μm_thick_by_direct_absorption_percent": 6.8}, "structure": {"cell": {"a": 3.864, "b": 12.629, "c": 7.251}, "sites": [["Bi", "4c", 0, 0.2607, 0.25], ["Cu", "4a", 0, 0, 0], ["S", "4c", 0, 0.913, 0.25], ["F", "8f", 0, 0.3142, 0.5604]], "relaxed_in": "r²SCAN", "starting_structure": "a calculated one from the Open Quantum Materials Database"}, "ground_state": {"method": "r²SCAN", "program": "dft", "energy_above_hull_meV_per_atom": 72, "magnetic_order": "none"}, "notes_on_the_results": {"notes": ["Every transition is moved up by 0.98 eV, which without the coupling would make the least direct gap 3.06 eV, as in HSE06. The coupling narrows r²SCAN's least direct gap by 0.32 eV, to 1.77 eV, which the shift makes 2.74 eV. It narrows r²SCAN's band gap by 0.32 eV, and the same change turns the 2.82 eV in HSE06 into 2.50 eV.", "Some polarisation reaches 1 per μm at 2.74 eV, and at 2.94 eV all of them do, a spread of 0.20 eV. By axis, it is first reached at 2.74 eV along a, 2.86 eV along b and 2.94 eV along c.", "Up to 10 eV, the mean ε₂, smoothed by 0.1 eV, has peaks of 7.6 at 3.6 eV, 5.5 at 5.6 eV and 5.9 at 7.1 eV.", "The mean index rises by 0.2160 from 656 to 486 nm, for an Abbe number of 7.2, which doesn't count, since the crystal absorbs at or near those wavelengths.", "Sunlight (AM1.5G) offers 6.2 mA/cm² above the band gap of 2.50 eV, of which a film 500 nm thick on a mirror, with no reflection at its front, absorbs 3.4 by direct transitions. With only the radiative loss of a perfect absorber with that gap, a film's efficiency would be 6.8%.", "Without the coupling, by the same functional and shift, absorption would reach 1 per μm at 3.12 eV, which is 0.30 eV above its band gap of 2.82 eV; the spread between polarisations would be 0.26 eV; the index at 589 nm would be 2.43; the Abbe number would be 11.4; a film's efficiency would be 3.1%."]}, "run_times": {"this_property": ["r²SCAN single point, 2 runs (10 atoms): 4 s (48 k-points) and 7 s (240 k-points) on 4 vCPUs (AMD EPYC).", "HSE06 single point with band energies (10 atoms, 48 k-points, bands at 1 k-point): 13 s on 16 vCPUs (AMD EPYC).", "r²SCAN+SOC single point with band energies (10 atoms, 48 k-points, with a search for the band edges over many further k-points): 8 s on 16 vCPUs (AMD EPYC).", "r²SCAN+SOC single point with independent-particle optics (10 atoms, 80 k-points, 5,120-point k-mesh for the optics, 180 bands): 8.0 min on 16 vCPUs (AMD EPYC).", "r²SCAN single point with independent-particle optics (10 atoms, 80 k-points, 5,120-point k-mesh for the optics, 90 bands): 56 s on 16 vCPUs (AMD EPYC).", "r²SCAN single point with independent-particle optics (10 atoms, 96 k-points, 90 bands, k·p interpolation between the k-points): 36 s on 4 vCPUs (AMD EPYC).", "Together these used 2.5 vCPU-hours."]}}